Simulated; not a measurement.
{"formula": "Pd6Au5In", "space_group": "Immm", "property": "Mössbauer parameters", "of": {"nucleus": "197Au"}, "method": {"name": "r²SCAN", "program": "dft", "known_error": "Those of linear gold(I) were 11 to 38% too small, and those of square-planar gold(III) up to 1.9 mm/s off, most of all where the measured one is near zero."}, "notes": ["Spin–orbit coupling is left out, which can move the gradients at and beside Au and In. In our tests it moved some heavy elements' by next to nothing, and Bi's in Bi₂Se₃ by over half."], "caution": "Some of these results are doubtful; see the notes after them.", "structure": {"cell": {"a": 4.249, "b": 7.279, "c": 12.693}, "sites": [["Pd", "4g", 0, 0.2555, 0], ["Pd", "8l", 0, 0.2471, 0.3349], ["Au", "2b", 0, 0.5, 0.5], ["Au", "4i", 0, 0, 0.1654], ["Au", "4j", 0.5, 0, 0.3295], ["In", "2c", 0.5, 0.5, 0]], "relaxed_in": "r²SCAN", "starting_structure": "a calculated one from the Alexandria database"}, "values": {"sites": {"Au1": {"isomer_shift_mm_per_s": null, "quadrupole_splitting_mm_per_s": -0.22, "Vzz_1e21_V_per_m2": -1.94, "asymmetry": 0.55, "Vzz_axis": "along c"}, "Au2": {"isomer_shift_mm_per_s": null, "quadrupole_splitting_mm_per_s": 0.07}, "Au3": {"isomer_shift_mm_per_s": null, "quadrupole_splitting_mm_per_s": 0.3, "Vzz_1e21_V_per_m2": 2.62, "asymmetry": 0.64, "Vzz_axis": "along c"}}}, "ground_state": {"method": "r²SCAN", "program": "dft", "energy_above_hull_meV_per_atom": 1, "magnetic_order": "none"}, "notes_on_the_results": {"notes": ["The parameters are for atoms at rest. Velocities are for the γ ray of 77.3 keV. The splitting has the sign of eQVzz, for the ground level's tabulated quadrupole moment Q of +547 mb (Stone, IAEA, INDC(NDS)-0833, 2021). A site's number counts its element's sites in the structure's order.", "At Au1 the isomer shift comes out as +0.47 mm/s.", "At Au1, a coarser mesh of k-points changes the quadrupole splitting by 0.02 mm/s.", "At Au2 the isomer shift comes out as +0.67 mm/s.", "At Au2, a coarser mesh of k-points changes the quadrupole splitting by 0.02 mm/s.", "So its gradient, in 10²¹ V/m², isn't given as a value: Vzz = +0.62 along b and η = 0.36.", "At Au3 the isomer shift comes out as +0.92 mm/s.", "At Au3, a coarser mesh of k-points changes the quadrupole splitting by 0.02 mm/s.", "By Löwdin's projections in the DFT code, Au1's d orbitals hold 9.74 electrons, and dxy + dx²−y² − (dxz + dyz)/2 − dz² is 0.00, with z along the axis of Vzz; Au2's d orbitals hold 9.74 electrons, and dxy + dx²−y² − (dxz + dyz)/2 − dz² is 0.00, with z along the axis of Vzz; Au3's d orbitals hold 9.72 electrons, and dxy + dx²−y² − (dxz + dyz)/2 − dz² is +0.01, with z along the axis of Vzz. These counts move charge from anions to cations, so they compare only between sites with like neighbours, and to about 0.03 electron. A positive imbalance makes Vzz more positive, but uneven p orbitals, which aren't counted, often outweigh it.", "The isomer shift is against a source in Pt, from the density at the nucleus by a straight line that is fitted to the measured shifts of 12 sites. It misses those by nearly a fifth of their range, so the shift isn't given as a value."]}, "run_times": {"this_property": ["r²SCAN single point with electric field gradients (12 atoms, 960 k-points): 33 s on 4 vCPUs (AMD EPYC).", "r²SCAN single point with electric field gradients on a coarser k-mesh as a check (12 atoms, 480 k-points): 34 s on 4 vCPUs (Intel Xeon).", "r²SCAN single point (12 atoms, 480 k-points): 17 s on 16 vCPUs (AMD EPYC).", "Together these used 9.0 vCPU-minutes."]}}